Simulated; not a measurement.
{"formula": "YMnNiC2", "space_group": "I-4m2", "property": "electric field gradients and quadrupole couplings", "method": {"name": "r²SCAN", "program": "our DFT code", "known_error": "In our tests on 74 crystals, 83 quadrupole couplings of various elements lay typically 10% from the measured ones, and within 25% four times in five, though small ones can be far off."}, "notes": ["The gradients are for atoms at rest. Vzz is the tensor's principal value of largest size. A coupling is the size of eQVzz/h, for the isotope's tabulated quadrupole moment Q (Stone, IAEA, INDC(NDS)-0833, 2021).", "The gradient at Ni is less sure than the known error says. In our repeats of gradients over 0.3 × 10²¹ V/m² that passed our other checks, our DFT code's and VASP's sizes differed by over a quarter at 17 of 48 sites of Ni and 12 of 44 of Ir, against 4% of all others."], "caution": "Some of these results are doubtful; see the notes after them.", "values": {"sites": {"Y": {"Vzz_1e21_V_per_m2": -5.46, "asymmetry": 0.0}, "Mn": {"Vzz_1e21_V_per_m2": 1.58, "asymmetry": 0.0, "Vzz_axis": "along c", "isotope": "55Mn", "quadrupole_coupling_size_MHz": 12.6, "highest_NQR_line_MHz": 3.78}, "Ni": {"Vzz_1e21_V_per_m2": 2.53, "asymmetry": 0.0, "isotope": "61Ni", "quadrupole_coupling_size_MHz": 9.91, "highest_NQR_line_MHz": 4.96}, "C": {"Vzz_1e21_V_per_m2": -1.07, "asymmetry": 0.04}}}, "structure": {"cell": {"a": 3.374, "c": 9.964}, "sites": [["Y", "2a", 0, 0, 0], ["Mn", "2c", 0, 0.5, 0.25], ["Ni", "2d", 0, 0.5, 0.75], ["C", "4e", 0, 0, 0.3486]], "relaxed_in": "r²SCAN", "starting_structure": "a guess, made by putting other elements into a known structure and scaling its cell"}, "ground_state": {"method": "r²SCAN", "program": "our DFT code", "energy_above_hull_meV_per_atom": 255, "magnetic_order": "none"}, "notes_on_the_results": {"notes": ["By Löwdin's projections, Mn's d orbitals hold 5.93 electrons, and dxy + dx²−y² − (dxz + dyz)/2 − dz² is −0.18, with z along the axis of Vzz. These counts move charge from anions to cations, so they compare only between sites with like neighbours, and to about 0.03 electron. A positive imbalance makes Vzz more positive, but uneven p orbitals, which aren't counted, often outweigh it.", "At Y, Ni and C, a coarser mesh of k-points may change the gradient by up to a quarter, or by 0.04 × 10²¹ V/m² where it is small."]}, "run_times": {"this_property": ["Our DFT code, r²SCAN single point with electric field gradients, 2 runs (5 atoms): 21 s (3,200 k-points) and 43 s (6,912 k-points) on 4 vCPUs (AMD EPYC).", "Our DFT code, r²SCAN single point (5 atoms, 1,728 k-points): 15 s on 4 vCPUs (AMD EPYC).", "Together these used 5.3 vCPU-minutes."]}}